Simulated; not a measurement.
{"formula": "Bi14Te13S8", "space_group": "R-3", "property": "one free layer's structure and bands, and the energy to peel it off the crystal", "method": {"name": "r²SCAN+rVV10, with HSE06 for the gap that is marked so", "program": "dft", "known_error": "In our tests its exfoliation energies lay within the wide scatter of measurements for three crystals and 35% under the one measurement for a fourth, the gaps of 11 monolayers were on average a fifth narrower than tunnelling spectra give on a substrate (which itself narrows them), and the ionisation energies of three dichalcogenides were within 0.15 eV of the usual values on a substrate, so that with the narrow gaps their affinities came out 0.4 to 0.6 eV too large, while wide-gap BN's ionisation energy was 1.5 eV too small. Those tests were all without HSE06."}, "notes": ["Here k is in the reciprocal vectors of the layer's cell.", "The layer's other figures leave out spin–orbit coupling.", "The shortest contact between the crystal's layers is Te–Te.", "The layer was relaxed with about 14 Å of vacuum between its images, keeping its symmetry, and wasn't tested for distortions or unstable vibrations. Its cell is converged to about 0.3% by its stress, with any steps made between relaxations in fixed cells.", "The space group and the ground state are the bulk crystal's, as are the sizes of the errors in the later notes, though their warnings about the method hold for the layer too.", "The remaining notes are on the crystal's structure and ground state.", "The ground state's band edges weren't searched for again with spin–orbit coupling, so its gap with that may be too wide. The ground state's two gaps alone don't show whether spin–orbit coupling has inverted the bands.", "Without spin–orbit coupling, the gap in r²SCAN+rVV10 of a compound of Pb, Bi or Po can be far wider than the real one, as it is in PbTe and Bi₂Te₃.", "With spin–orbit coupling a gap in r²SCAN+rVV10 is usually too narrow, unless the bands are inverted, so it needn't be nearer the real one than the gap without."], "caution": "Some of these results are doubtful; see the notes after them.", "values": {"exfoliation_energy_meV_per_Å2": 17.3, "exfoliation_energy_meV_per_atom": 54, "layer_band_gap_eV": 1.12, "layer_gap_is_direct": false, "layer_least_direct_gap_eV": 1.28, "layer_valence_top_at": "a point near k = (0.06, 0.25)", "layer_conduction_bottom_at": "Γ", "layer_band_gap_hse06_eV": 1.34, "layer_band_gap_with_spin_orbit_eV": 0.45, "layer_ionisation_energy_eV": 5.68, "layer_electron_affinity_eV": 4.56, "layer_magnetic_order": "none", "layer_thickness_between_outermost_nuclei_Å": 7.26, "layer_strain_when_freed_percent": -0.3, "layer_spacing_in_the_crystal_Å": 10.23, "shortest_contact_between_layers_Å": 3.87}, "structure": {"free_layer": {"layer_group_in_its_standard_setting": "p-3", "cell": {"a": 11.173, "b": 11.173, "gamma": 120.0}, "columns": ["element", "x", "y", "height_Å"], "atoms": [["Bi", 0.2476, 0.1951, -1.898], ["Bi", 0.8049, 0.0524, -1.898], ["Bi", 0.9476, 0.7524, -1.898], ["Bi", 0.6667, 0.3333, -1.839], ["Bi", 0.1033, 0.4805, -1.72], ["Bi", 0.3772, 0.8967, -1.72], ["Bi", 0.5195, 0.6228, -1.72], ["Bi", 0.4805, 0.3772, 1.72], ["Bi", 0.6228, 0.1033, 1.72], ["Bi", 0.8967, 0.5195, 1.72], ["Bi", 0.3333, 0.6667, 1.839], ["Bi", 0.0524, 0.2476, 1.898], ["Bi", 0.1951, 0.9476, 1.898], ["Bi", 0.7524, 0.8049, 1.898], ["Te", 0.4861, 0.3951, -3.628], ["Te", 0.6049, 0.0911, -3.628], ["Te", 0.909, 0.5139, -3.628], ["Te", 0.0529, 0.2434, -3.589], ["Te", 0.1905, 0.9472, -3.589], ["Te", 0.7566, 0.8095, -3.589], ["Te", 0.0, 0.0, 0.0], ["Te", 0.2434, 0.1905, 3.589], ["Te", 0.8095, 0.0529, 3.589], ["Te", 0.9472, 0.7566, 3.589], ["Te", 0.0911, 0.4861, 3.628], ["Te", 0.3951, 0.909, 3.628], ["Te", 0.5139, 0.6049, 3.628], ["S", 0.3333, 0.6667, -3.085], ["S", 0.4284, 0.1387, -0.022], ["S", 0.7103, 0.5716, -0.022], ["S", 0.8613, 0.2897, -0.022], ["S", 0.1387, 0.7103, 0.022], ["S", 0.2897, 0.4284, 0.022], ["S", 0.5716, 0.8613, 0.022], ["S", 0.6667, 0.3333, 3.085]], "relaxed_in": "r²SCAN+rVV10"}, "bulk_crystal": {"cell": {"a": 11.206, "c": 30.682}, "sites": [["Bi", "6c", 0, 0, 0.3923], ["Bi", "18f", 0.0432, 0.2295, 0.2772], ["Bi", "18f", 0.052, 0.2475, 0.0613], ["Te", "3a", 0, 0, 0], ["Te", "18f", 0.0518, 0.2408, 0.8833], ["Te", "18f", 0.0618, 0.2426, 0.4509], ["S", "6c", 0, 0, 0.2323], ["S", "18f", 0.0419, 0.237, 0.666]], "relaxed_in": "r²SCAN+rVV10", "starting_structure": "a calculated one from the Materials Project"}}, "ground_state": {"method": "r²SCAN+rVV10", "program": "dft", "energy_above_hull_meV_per_atom": 17, "magnetic_order": "none"}, "notes_on_the_results": {"notes": ["Where the edges lie is less sure than the gap, since other valleys may come close.", "In HSE06, by the DFT code, at the same positions and without spin–orbit coupling, the layer's gap is 1.34 eV, indirect by 0.18 eV. The crystal's gap in HSE06 is 0.83 eV.", "In the DFT code's r²SCAN+rVV10, the layer's gap is 0.45 eV with spin–orbit coupling and 1.12 eV without. The gaps alone don't show whether it has inverted the bands. The edges weren't searched for, so the gap with it may be narrower."]}, "run_times": {"this_property": ["r²SCAN+rVV10 single point, 9 runs (35 atoms): from 15 s (9 k-points, cell with vacuum) to 28 s (36 k-points) on 16 vCPUs (AMD EPYC), summing to 3.4 min.", "r²SCAN+rVV10 single point, 2 runs (35 atoms, 4 k-points, cell with vacuum): 38 to 39 s each on 4 vCPUs (AMD EPYC).", "r²SCAN+rVV10 relaxation in a fixed cell, 3 runs (35 atoms, 9 k-points, cell with vacuum, 5 steps): 25 to 28 s each on 16 vCPUs (AMD EPYC), summing to 79 s.", "r²SCAN+rVV10 single point with band energies, 10 runs (35 atoms, 4 k-points, cell with vacuum): from 19 s (bands at 8 k-points) to 70 s (bands at 46 k-points) on 16 vCPUs (AMD EPYC), summing to 6.8 min.", "HSE06 single point with band energies (35 atoms, 4 k-points, bands at 1 k-point, cell with vacuum): 62 s on 32 vCPUs (AMD EPYC).", "HSE06 single point with band energies (35 atoms, 2×2×2 k-mesh, bands at 1 k-point): 46 s on 32 vCPUs (AMD EPYC).", "r²SCAN+rVV10+SOC single point with band energies (35 atoms, 4 k-points, bands at 7 k-points, cell with vacuum): 89 s on 16 vCPUs (AMD EPYC).", "Together these used 4.5 vCPU-hours."]}}